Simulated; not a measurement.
{"material": "amorphous SiO₂/largely crystalline HfO₂ with an oxide layer of 50% Al and 50% Sn", "family": "dipole layers between amorphous silica and largely crystalline hafnia", "design": {"dopant": "Al", "codopant": "Sn", "share": 50}, "added_cations_1e14_per_cm2": {"Al": 3.63, "Sn": 3.63}, "method": "Learned potentials made this structure. NEP89 quenched the two films, and PET-MAD relaxed them, and then, with every mass set to 25 u, melted the middle of the stack at 5000 K, held it at 3200 K for 4.5 ps, cooled it to 1400 K in 9 ps and then to 100 K, and relaxed it. r²SCAN at 500 eV (PAW, Γ point, dipole correction) then relaxed it for up to 12 steps, towards 0.12 eV/Å. Atoms tagged 0 stayed where the potentials put them, and those tagged 2 moved as one body. The undoped stacks' and crystalline oxides' values were calculated beforehand in the DFT code, with the same PAW files. A threshold shift is the vacuum step of a blank, which is the same stack with a layer of HfO₂, less this stack's.", "check_against_measurements": "This method missed its check: for six elements, differences between mean shifts were 0.32 V off, where 0.25 was allowed and predicting no change gives 0.44. That supports a large change's direction, and not its size. The other quantities are unchecked. Measured with Al alone, in other stacks: +40 mV for each 10¹⁴/cm² (Suarez-Segovia et al., IEEE Electron Device Letters), and +0.12 V for 0.56 nm of its oxide (Zheng et al., IEEE Transactions on Electron Devices, 2022). No measured shift was compared for Sn.", "limits": "There is no silicon channel, gate metal or fixed charge, and the layer was put at the interface by hand. The potentials have no explicit long-range electrostatics. PET-MAD's energies favour large dipoles more than r²SCAN's do, so it probably exaggerates differences between layers. The slab's free faces can set its gap. The melt's height is fixed by an assumed volume for each oxide, which the added thickness mostly repeats.", "note": "This is one small glass. Its step scatters from glass to glass by 0.6 to 1.2 V, depending on the layer, so only the mean of many is a prediction. A state's shares are as the DFT code divides it among the atoms, and another division would give other shares.", "zero_of_the_shifts": "The blank only adds HfO₂ to HfO₂, which should shift nothing, yet its vacuum step lies 0.26 ± 0.05 V from that of the stack with no layer, for an unknown cause. So the zero of these shifts is unsure by about that much, and those from the blank were mostly more negative than the measured ones.", "threshold_shift_of_all_cells_V": {"mean": 0.034, "standard_error": 0.079, "cells": 118, "mean_from_the_stack_with_no_layer": 0.298}, "r2SCAN": {"vacuum_step_hafnia_less_silica_eV": -2.004, "slab_gap_eV": 3.439, "highest_filled_state_shares": {"O": 0.97, "Si": 0.03, "Hf": 0.0, "Sn": 0.01, "Al": 0.0}, "lowest_empty_state_shares": {"O": 0.54, "Si": 0.06, "Hf": 0.03, "Sn": 0.37, "Al": 0.0}, "threshold_shift_V": 1.256, "largest_force_left_eV_per_angstrom": 0.116, "dopants": {"Al": {"effective_coordination_number": 4.33, "oxygen_bond_angstrom": 1.806, "share_of_its_oxygens_on_Si": 0.24, "share_of_its_oxygens_on_Hf": 0.82}, "Sn": {"effective_coordination_number": 4.48, "oxygen_bond_angstrom": 1.988, "share_of_its_oxygens_on_Si": 0.65, "share_of_its_oxygens_on_Hf": 0.35}}, "Si_O_Si_bridges": 39, "oxygens_on_one_Si": 19, "O_O_bonds": 0}, "structure_from_the_learned_potentials": {"cell_angstrom": [10.5, 10.5, 29.0], "elements": "O Si Si O Si Si O O O O O O O O Si Si O Si O O Si O Si O O O O O O O O O Si Si Si Si O Si O O O O O O O O O Si Si Si O O Si O Si Si Si O O Si O Si O O O O O O O O Si O O O O Hf O Hf Hf O O Hf O O Hf O O O O O O O O O Hf O O O O Hf Hf O Hf Hf Hf O O Hf O Hf O O Hf Hf Hf O Hf O Hf Hf O Hf O O O O O O O O O O O O Hf O O Hf O O Hf Hf O O O O Sn O O O Al O Sn O Sn O O O O O O Sn Al Al Al O", "tags": "0011110101001001111010101000011110000011100111111000010001011110000010012121122121112112222211121212122112222122222112121111111221211112222112121111111111111111111111", "positions_angstrom": [[3.792, 8.636, 7.785], [7.759, 6.128, 6.052], [10.015, 2.062, 9.827], [9.446, 2.188, 14.124], [0.728, 7.961, 9.046], [1.535, 10.344, 10.977], [2.529, 9.743, 5.856], [4.05, 5.161, 9.956], [0.84, 8.974, 7.66], [9.702, 7.38, 9.008], [9.82, 1.981, 8.188], [0.315, 0.647, 6.168], [1.073, 8.996, 10.223], [5.934, 2.507, 5.762], [5.158, 8.145, 8.527], [7.986, 1.402, 14.302], [9.778, 5.78, 12.187], [3.091, 1.468, 9.146], [7.157, 1.61, 12.899], [5.305, 6.587, 8.144], [0.421, 1.771, 14.857], [7.894, 6.068, 7.663], [5.971, 9.357, 11.124], [7.062, 10.428, 5.716], [6.275, 2.582, 10.359], [6.581, 5.103, 5.604], [7.075, 1.338, 7.914], [5.059, 8.904, 5.479], [7.426, 7.683, 5.643], [5.242, 8.298, 10.12], [1.569, 6.61, 9.528], [6.238, 0.132, 10.182], [9.238, 4.61, 11.247], [0.003, 4.905, 6.191], [1.467, 10.311, 6.941], [2.9, 5.617, 5.985], [6.392, 8.9, 7.784], [5.436, 4.038, 6.07], [9.694, 2.577, 18.779], [1.458, 10.017, 12.544], [8.088, 3.785, 12.04], [0.161, 3.307, 6.038], [8.515, 2.015, 5.865], [6.634, 8.026, 14.024], [1.594, 2.433, 13.995], [6.711, 4.877, 15.508], [2.503, 2.952, 9.447], [7.455, 2.379, 11.468], [6.074, 1.387, 9.205], [7.073, 1.446, 6.296], [10.377, 5.223, 7.79], [4.625, 1.343, 8.494], [3.629, 8.592, 6.15], [8.534, 5.17, 9.924], [6.535, 8.962, 6.145], [9.963, 1.967, 6.568], [4.356, 5.309, 8.409], [0.327, 0.15, 15.046], [9.2, 5.596, 5.47], [5.002, 0.645, 16.662], [2.972, 0.453, 10.442], [10.026, 6.396, 13.726], [8.619, 1.706, 10.568], [1.372, 5.433, 5.517], [4.016, 4.548, 5.398], [2.956, 5.472, 7.611], [5.168, 4.098, 7.685], [2.117, 0.875, 8.015], [0.349, 2.476, 16.313], [3.246, 7.139, 5.578], [9.157, 5.873, 8.643], [7.568, 2.278, 15.645], [4.288, 7.43, 23.602], [10.437, 4.787, 14.465], [0.79, 10.244, 23.557], [5.847, 0.07, 19.526], [4.418, 8.91, 19.898], [0.79, 3.624, 22.067], [4.29, 8.876, 22.08], [3.298, 4.598, 15.266], [6.042, 5.039, 21.585], [2.438, 4.979, 19.458], [3.639, 5.854, 17.986], [6.258, 0.984, 17.67], [4.289, 3.623, 22.069], [2.357, 8.44, 18.242], [4.363, 9.956, 17.622], [6.041, 10.289, 21.595], [0.789, 4.989, 23.542], [7.787, 10.243, 23.556], [7.792, 4.99, 23.542], [2.54, 5.038, 21.586], [4.099, 1.959, 16.515], [9.633, 8.693, 18.3], [2.691, 10.218, 19.444], [7.787, 2.186, 23.598], [7.803, 8.113, 16.798], [7.787, 7.43, 23.6], [8.644, 6.203, 14.703], [6.038, 6.285, 23.172], [9.346, 9.46, 16.247], [4.287, 2.184, 23.6], [0.79, 8.877, 22.082], [4.023, 3.88, 16.91], [8.613, 4.169, 15.383], [2.54, 2.509, 21.785], [9.54, 7.763, 21.79], [7.789, 8.876, 22.081], [9.538, 10.289, 21.6], [6.146, 5.124, 19.41], [6.038, 7.762, 21.789], [2.538, 10.29, 21.598], [9.538, 6.284, 23.172], [9.538, 1.042, 23.181], [2.539, 6.285, 23.172], [0.79, 9.148, 20.039], [9.553, 4.734, 19.35], [0.789, 2.186, 23.596], [7.756, 2.4, 18.005], [6.038, 1.038, 23.179], [7.634, 9.126, 19.801], [9.49, 0.068, 19.391], [2.99, 9.007, 14.836], [8.954, 0.52, 17.463], [8.206, 10.273, 14.462], [9.608, 8.131, 13.537], [8.237, 6.26, 19.325], [9.538, 2.51, 21.786], [4.293, 10.242, 23.554], [5.524, 0.076, 15.261], [4.29, 4.989, 23.542], [6.049, 7.014, 18.486], [0.84, 3.857, 20.008], [4.166, 1.051, 19.751], [4.251, 7.812, 17.823], [9.54, 5.038, 21.584], [6.037, 2.51, 21.786], [7.788, 3.625, 22.067], [2.54, 7.764, 21.79], [4.315, 4.295, 19.981], [6.818, 6.818, 15.61], [2.539, 1.04, 23.18], [7.688, 1.152, 19.672], [0.789, 7.43, 23.601], [2.245, 4.702, 12.113], [4.946, 9.587, 12.365], [2.138, 4.783, 10.198], [7.443, 8.981, 11.664], [0.702, 6.209, 19.003], [0.524, 1.024, 10.469], [8.027, 8.865, 13.249], [2.305, 3.521, 17.989], [1.171, 8.85, 14.15], [4.972, 7.623, 15.956], [4.814, 9.044, 14.242], [1.111, 0.829, 18.758], [0.383, 8.329, 16.025], [5.959, 3.818, 17.892], [1.143, 6.795, 13.823], [10.4, 3.609, 10.516], [7.702, 3.82, 19.855], [1.853, 4.431, 13.955], [0.822, 2.409, 18.007], [0.721, 7.947, 18.663], [7.848, 7.807, 18.615], [8.807, 4.336, 17.316]]}, "structure_after_r2SCAN": {"cell_angstrom": [10.5, 10.5, 29.0], "elements": "O Si Si O Si Si O O O O O O O O Si Si O Si O O Si O Si O O O O O O O O O Si Si Si Si O Si O O O O O O O O O Si Si Si O O Si O Si Si Si O O Si O Si O O O O O O O O Si O O O O Hf O Hf Hf O O Hf O O Hf O O O O O O O O O Hf O O O O Hf Hf O Hf Hf Hf O O Hf O Hf O O Hf Hf Hf O Hf O Hf Hf O Hf O O O O O O O O O O O O Hf O O Hf O O Hf Hf O O O O Sn O O O Al O Sn O Sn O O O O O O Sn Al Al Al O", "tags": "0011110101001001111010101000011110000011100111111000010001011110000010012121122121112112222211121212122112222122222112121111111221211112222112121111111111111111111111", "positions_angstrom": [[3.792, 8.636, 7.785], [7.759, 6.128, 6.052], [10.035, 2.05, 9.812], [9.45, 1.924, 13.824], [0.72, 7.973, 9.029], [1.564, 10.339, 10.951], [2.529, 9.743, 5.856], [4.044, 5.153, 9.951], [0.84, 8.974, 7.66], [9.701, 7.369, 9.031], [9.82, 1.981, 8.188], [0.315, 0.647, 6.168], [1.053, 9.013, 10.2], [5.934, 2.507, 5.762], [5.158, 8.145, 8.527], [7.951, 1.209, 14.084], [9.798, 5.831, 12.066], [3.098, 1.474, 9.128], [7.089, 1.552, 12.75], [5.305, 6.587, 8.144], [0.395, 1.506, 14.579], [7.894, 6.068, 7.663], [6.048, 9.346, 11.031], [7.062, 10.428, 5.716], [6.286, 2.635, 10.299], [6.581, 5.103, 5.604], [7.075, 1.338, 7.914], [5.059, 8.904, 5.479], [7.426, 7.683, 5.643], [5.258, 8.275, 10.105], [1.586, 6.636, 9.479], [6.24, 0.163, 10.153], [9.267, 4.597, 11.2], [0.003, 4.905, 6.191], [1.467, 10.311, 6.941], [2.9, 5.617, 5.985], [6.392, 8.9, 7.784], [5.436, 4.038, 6.07], [9.632, 2.377, 18.37], [1.544, 9.944, 12.5], [8.153, 3.758, 12.04], [0.161, 3.307, 6.038], [8.515, 2.015, 5.865], [6.718, 7.77, 13.696], [1.596, 2.084, 13.682], [6.826, 4.58, 14.854], [2.496, 2.953, 9.4], [7.458, 2.395, 11.4], [6.074, 1.416, 9.183], [7.073, 1.446, 6.296], [10.377, 5.223, 7.79], [4.625, 1.343, 8.494], [3.629, 8.592, 6.15], [8.519, 5.123, 9.891], [6.535, 8.962, 6.145], [9.963, 1.967, 6.568], [4.356, 5.309, 8.409], [0.313, -0.095, 14.875], [9.2, 5.596, 5.47], [4.988, 0.446, 16.303], [2.988, 0.466, 10.426], [10.154, 6.297, 13.628], [8.624, 1.718, 10.519], [1.372, 5.433, 5.517], [4.016, 4.548, 5.398], [2.956, 5.472, 7.611], [5.168, 4.098, 7.685], [2.117, 0.875, 8.015], [0.316, 2.322, 15.966], [3.246, 7.139, 5.578], [9.157, 5.873, 8.643], [7.626, 2.086, 15.423], [4.202, 7.174, 23.154], [10.566, 4.606, 14.16], [0.704, 9.988, 23.109], [5.79, -0.18, 19.106], [4.332, 8.658, 19.49], [0.704, 3.369, 21.619], [4.204, 8.62, 21.632], [3.413, 4.301, 14.916], [5.956, 4.784, 21.137], [2.338, 4.811, 19.015], [3.549, 5.629, 17.543], [6.171, 0.893, 17.334], [4.203, 3.368, 21.621], [2.366, 8.212, 17.855], [4.518, 9.656, 17.217], [5.956, 10.034, 21.147], [0.703, 4.734, 23.094], [7.701, 9.988, 23.108], [7.706, 4.735, 23.094], [2.454, 4.782, 21.138], [3.963, 1.666, 16.17], [9.45, 8.433, 17.996], [2.598, 9.949, 19.048], [7.701, 1.93, 23.15], [7.698, 7.862, 16.43], [7.701, 7.175, 23.152], [8.824, 6.046, 14.628], [5.953, 6.03, 22.724], [9.253, 9.164, 15.938], [4.202, 1.928, 23.152], [0.704, 8.622, 21.634], [3.994, 3.591, 16.62], [8.718, 3.942, 15.006], [2.454, 2.254, 21.336], [9.454, 7.507, 21.342], [7.703, 8.621, 21.632], [9.452, 10.034, 21.152], [6.087, 4.911, 18.998], [5.953, 7.507, 21.341], [2.453, 10.035, 21.149], [9.453, 6.029, 22.724], [9.452, 0.787, 22.733], [2.453, 6.03, 22.724], [0.719, 8.892, 19.559], [9.492, 4.554, 18.899], [0.703, 1.93, 23.148], [7.717, 2.205, 17.637], [5.953, 0.783, 22.73], [7.463, 8.86, 19.418], [9.454, -0.183, 18.989], [3.081, 8.979, 14.777], [8.886, 0.248, 17.062], [8.171, 10.099, 14.212], [9.646, 8.062, 13.582], [8.113, 6.018, 18.958], [9.452, 2.255, 21.338], [4.207, 9.986, 23.106], [5.615, -0.075, 14.932], [4.204, 4.734, 23.094], [5.968, 6.777, 18.082], [0.771, 3.646, 19.562], [4.082, 0.78, 19.318], [4.202, 7.568, 17.385], [9.454, 4.782, 21.136], [5.952, 2.255, 21.337], [7.702, 3.369, 21.619], [2.454, 7.508, 21.342], [4.231, 4.057, 19.5], [6.834, 6.487, 15.208], [2.453, 0.785, 22.731], [7.663, 0.893, 19.28], [0.703, 7.174, 23.153], [2.2, 4.737, 11.99], [5.034, 9.547, 12.276], [2.119, 4.795, 10.074], [7.552, 8.954, 11.455], [0.608, 6.0, 18.46], [0.528, 1.024, 10.501], [8.092, 8.704, 13.033], [2.239, 3.303, 17.612], [1.283, 8.744, 14.072], [4.963, 7.291, 15.507], [4.881, 8.819, 14.053], [1.027, 0.61, 18.369], [0.442, 8.14, 16.072], [5.931, 3.689, 17.408], [1.222, 6.767, 13.767], [10.424, 3.601, 10.476], [7.618, 3.585, 19.42], [1.923, 4.03, 13.714], [0.773, 2.218, 17.68], [0.65, 7.748, 17.938], [7.744, 7.568, 18.242], [8.754, 4.181, 16.938]]}, "run_times": ["melt and quench of 2 cells with the learned potential PET-MAD, 64 runs (166 atoms): 2,218 to 4,771 s each on 4 vCPUs (AMD EPYC, Intel Xeon).", "r²SCAN relaxation, 128 runs (166 atoms): 93 to 1,556 s each on 16 vCPUs (AMD EPYC, Intel Xeon).", "HSE06 single point, 4 runs (166 atoms): 420 to 564 s each on 16 vCPUs (AMD EPYC)."]}